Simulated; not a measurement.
{"formula": "Sr6TeSe5", "space_group": "C2/m", "property": "electronic permittivity and Born charges", "method": {"name": "HSE06 perturbation theory, with the ions held, on the structure from r²SCAN+rVV10", "program": "dft", "known_error": "In our tests of HSE06 on 19 crystals without moments, the electronic permittivity was typically 2% from the measured one, and at worst 35% too low."}, "notes": ["The indices and the reflectance, at normal incidence, hold well below the gap and above the vibrations, and the polarisability is by Clausius and Mossotti's relation. A single permittivity is a mean over directions, and the single index and the reflectance follow from the mean electronic permittivity. The principal indices are listed lowest first, and the birefringence is their spread.", "Tensors have x along a and y in the plane of a and b, and a Born tensor is that of the atom at its site's listed position, with a row for each direction of the field. An element's sites are numbered in the structure's order.", "The structure's stability wasn't tested in HSE06.", "The values leave out spin–orbit coupling.", "The remaining notes are on the crystal's structure and ground state.", "The gap in r²SCAN+rVV10 is typically 20 to 30% too narrow, by our tests.", "With spin–orbit coupling a gap in r²SCAN+rVV10 is usually too narrow, so it needn't be nearer the real one than the gap without."], "structure": {"cell": {"a": 7.737, "b": 13.398, "c": 7.733, "beta": 109.5}, "sites": [["Sr", "4i", 0.2582, 0, 0.7443], ["Sr", "8j", 0.2432, 0.3281, 0.7456], ["Te", "2a", 0, 0, 0], ["Se", "2d", 0, 0.5, 0.5], ["Se", "4g", 0, 0.3333, 0], ["Se", "4h", 0, 0.1649, 0.5]], "relaxed_in": "r²SCAN+rVV10", "starting_structure": "a calculated one from the Alexandria database"}, "values": {"electronic_permittivity": 4.8, "refractive_index": 2.19, "principal_refractive_indices": [2.189, 2.19, 2.191], "birefringence": 0.001, "reflectance_below_the_gap": 0.139, "electronic_polarisability_Å3_per_formula_unit": 50.4, "electronic_permittivity_tensor": [[4.8, 0, 0], [0, 4.8, 0], [0, 0, 4.79]], "born_charges_e": [{"site": "Sr1", "mean": 2.36, "tensor": [[2.38, 0, -0.03], [0, 2.32, 0], [-0.02, 0, 2.36]]}, {"site": "Sr2", "mean": 2.35, "tensor": [[2.34, 0.03, 0.01], [0.03, 2.37, 0.02], [0.01, 0.02, 2.35]]}, {"site": "Te", "mean": -2.17, "tensor": [[-2.18, 0, -0.01], [0, -2.18, 0], [-0.01, 0, -2.16]]}, {"site": "Se1", "mean": -2.39, "tensor": [[-2.39, 0, 0.02], [0, -2.38, 0], [0.03, 0, -2.39]]}, {"site": "Se2", "mean": -2.39, "tensor": [[-2.4, 0, 0], [0, -2.39, 0], [0, 0, -2.39]]}, {"site": "Se3", "mean": -2.39, "tensor": [[-2.38, 0, -0.02], [0, -2.39, 0], [-0.01, 0, -2.39]]}]}, "ground_state": {"method": "r²SCAN+rVV10", "program": "dft", "energy_above_hull_meV_per_atom": 13, "magnetic_order": "none"}, "run_times": {"this_property": ["HSE06 single point (12 atoms, 18 k-points): 19 s on 16 vCPUs (AMD EPYC).", "HSE06 DFPT permittivity and Born charges with their ground state (12 atoms, 18 k-points, further k-points of its own for the field's response): 2.2 min on 32 vCPUs (AMD EPYC).", "Together these used 77 vCPU-minutes."]}}